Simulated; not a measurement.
{"formula": "SrY2Te4", "space_group": "P2/m", "property": "infrared spectrum", "method": {"name": "r²SCAN+rVV10, from the harmonic vibrations at Γ and the Born charges, with the response to a field in r²SCAN", "program": "dft", "known_error": "In our tests of r²SCAN on 200 measured infrared and Raman lines of 41 crystals, half of the frequencies were within 1.6% and nine in ten within 7%, soft ones worst, but no intensity was compared with a measurement."}, "notes": ["By symmetry, the optical modes are 4Ag + 2Bg, seen in Raman spectra alone; and 4Au + 8Bu, seen in infrared spectra alone.", "Only a few kinds of bond are examined in naming a mode's motion, so it may also stretch others.", "The lines are at their harmonic, transverse frequencies. Stability away from Γ wasn't calculated. Intensities are areas, averaged over directions and for a mole of the formula as it's written. A relative one has the largest as 100, and is null where symmetry forbids the line. Brackets give the direction of the field that is absorbed. Only the main shares of the kinetic energy are given.", "The values leave out spin–orbit coupling.", "The remaining notes are on the crystal's structure and ground state.", "Without spin–orbit coupling, a narrow gap in r²SCAN+rVV10 of a compound of Sb, Te, Hg or Tl can be too wide as well as too narrow.", "With spin–orbit coupling a gap in r²SCAN+rVV10 is usually too narrow, so it needn't be nearer the real one than the gap without."], "caution": "The crystal's structure or ground state is in some doubt; see the notes after the results.", "values": {"infrared_active_lines": 12, "strongest_line_cm-1": 137, "its_intensity_km_per_mol": 476, "total_intensity_km_per_mol": 1725, "highest_polar_longitudinal_frequency_cm-1": 206, "lines": [{"frequency_cm-1": 50, "symmetry": "Bu (⊥ b)", "relative_intensity": 1, "raman_active": false, "kinetic_energy": "Te 63%, Y 20%, Sr 16%"}, {"frequency_cm-1": 55, "symmetry": "Au (∥ b)", "relative_intensity": 2, "raman_active": false, "kinetic_energy": "Te 66%, Y 19%"}, {"frequency_cm-1": 71, "symmetry": "Bu (⊥ b)", "relative_intensity": 4, "raman_active": false, "kinetic_energy": "Te 60%, Y 21%, Sr 18%"}, {"frequency_cm-1": 85, "symmetry": "Bg", "relative_intensity": null, "raman_active": true, "kinetic_energy": "Te 100%"}, {"frequency_cm-1": 86, "symmetry": "Ag", "relative_intensity": null, "raman_active": true, "kinetic_energy": "Te 100%"}, {"frequency_cm-1": 102, "symmetry": "Au (∥ b)", "relative_intensity": 0, "raman_active": false, "kinetic_energy": "Sr 60%, Y 36%"}, {"frequency_cm-1": 106, "symmetry": "Bg", "relative_intensity": null, "raman_active": true, "kinetic_energy": "Te 100%"}, {"frequency_cm-1": 109, "symmetry": "Ag", "relative_intensity": null, "raman_active": true, "kinetic_energy": "Te 100%"}, {"frequency_cm-1": 110, "symmetry": "Ag", "relative_intensity": null, "raman_active": true, "kinetic_energy": "Te 100%"}, {"frequency_cm-1": 116, "symmetry": "Bu (⊥ b)", "relative_intensity": 17, "raman_active": false, "kinetic_energy": "Sr 42%, Y 42%, Te 16%"}, {"frequency_cm-1": 124, "symmetry": "Bu (⊥ b)", "relative_intensity": 34, "raman_active": false, "kinetic_energy": "Sr 50%, Y 34%, Te 16%"}, {"frequency_cm-1": 128, "symmetry": "Au (∥ b)", "relative_intensity": 68, "raman_active": false, "kinetic_energy": "Y 77%, Te 23%", "motion": "stretches Y–Te"}, {"frequency_cm-1": 136, "symmetry": "Ag", "relative_intensity": null, "raman_active": true, "kinetic_energy": "Te 100%"}, {"frequency_cm-1": 137, "symmetry": "Bu (⊥ b)", "relative_intensity": 100, "raman_active": false, "kinetic_energy": "Y 41%, Te 41%, Sr 19%", "motion": "stretches Y–Te"}, {"frequency_cm-1": 139, "symmetry": "Au (∥ b)", "relative_intensity": 68, "raman_active": false, "kinetic_energy": "Y 44%, Te 42%", "motion": "stretches Y–Te"}, {"frequency_cm-1": 150, "symmetry": "Bu (⊥ b)", "relative_intensity": 48, "raman_active": false, "kinetic_energy": "Te 45%, Y 33%, Sr 22%", "motion": "stretches Y–Te"}, {"frequency_cm-1": 184, "symmetry": "Bu (⊥ b)", "relative_intensity": 2, "raman_active": false, "kinetic_energy": "Y 85%", "motion": "stretches Y–Te"}, {"frequency_cm-1": 191, "symmetry": "Bu (⊥ b)", "relative_intensity": 18, "raman_active": false, "kinetic_energy": "Y 78%, Te 18%", "motion": "stretches Y–Te"}]}, "structure": {"cell": {"a": 7.536, "b": 4.436, "c": 7.993, "beta": 107.76}, "sites": [["Sr", "1a", 0, 0, 0], ["Y", "1f", 0, 0.5, 0.5], ["Y", "1g", 0.5, 0, 0.5], ["Te", "2m", 0.2447, 0, 0.7279], ["Te", "2n", 0.2644, 0.5, 0.2664]], "relaxed_in": "r²SCAN+rVV10", "starting_structure": "a calculated one, made by putting other elements into a structure from the Materials Project or the Crystallography Open Database and relaxing it with the learned potential PET-OMat"}, "ground_state": {"method": "r²SCAN+rVV10", "program": "dft", "energy_above_hull_meV_per_atom": 17, "magnetic_order": "none"}, "notes_on_the_results": {"notes": ["The Born charges, as means over directions and each element's atoms, are 2.75 for Sr, 3.47 for Y and −2.42 for Te. A line's dipole needn't follow from the mean Born charges, since their principal values run from 2.16 to 3.84 for Sr, from 1.74 to 5.00 for Y and from −3.30 to −1.49 for Te.", "The remaining notes are on the crystal's structure and ground state.", "The crystal lies 17 meV per atom above another structure of this formula, one built by analogy with a form of BaY₂Te₄, in space group Pnma."]}, "run_times": {"this_property": ["r²SCAN+rVV10 finite-difference Γ-point phonons with their ground state (7 atoms, 100 k-points): 35 s on 16 vCPUs (AMD EPYC).", "r²SCAN DFPT permittivity and Born charges with their ground state (7 atoms, 100 k-points, further k-points of its own for the field's response): 84 s on 4 vCPUs (AMD EPYC 9R45).", "Together these used 15 vCPU-minutes."]}}